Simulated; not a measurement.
{"formula": "DyMoO4Cl", "space_group": "C2/m", "property": "band gap", "method": {"name": "HSE06, without phonons or spin–orbit coupling", "program": "our DFT code", "known_error": "In our tests on 25 oxides of early transition metals to which it gave 2 to 4 eV, HSE06 missed the measured gap, mostly an edge of absorption, by 0.4 eV on average, and was usually too wide."}, "notes": ["HSE06's band edges were sought on its k-mesh, at points where the ground state's bands lie at or near their edges, and where its own levels pointed to a narrower gap. So a place that symmetry doesn't fix is usually taken from those bands, and is only rough.", "Real 4f levels can lie within the gap, and absorb light below it.", "Coordinates of k are in the reciprocal axes of the conventional cell.", "The remaining notes are on the crystal's structure and ground state.", "Dy is calculated as trivalent, with its 4f electrons held in the core, so their moment and levels are left out. Its PAW file is pslibrary's, regenerated with an added f projector that was set by agreement with VASP."], "structure": {"cell": {"a": 10.223, "b": 7.224, "c": 6.82, "beta": 107.25}, "sites": [["Dy", "4i", 0.2229, 0, 0.1105], ["Mo", "4i", 0.3625, 0, 0.7315], ["O", "4i", 0.2953, 0, 0.4654], ["O", "4i", 0.4584, 0, 0.2007], ["O", "8j", 0.1997, 0.3106, 0.1529], ["Cl", "4i", 0.0092, 0, 0.7636]], "relaxed_in": "r²SCAN", "starting_structure": "a calculated one from the Materials Project"}, "values": {"band_gap_eV": 3.8, "gap_type": "indirect", "valence_top_at": "zone-boundary point k = (0.5, 0.5, 0)", "conduction_bottom_at": "zone-boundary point k = (0, 0, 0.5)", "least_direct_gap_eV": 4.17, "least_direct_gap_at": "near k = (0.03, 0.02, 0.08)"}, "ground_state": {"method": "r²SCAN", "program": "our DFT code", "energy_above_hull_meV_per_atom": 0, "band_gap_eV": 2.95, "magnetic_order_without_4f_moments": "none"}, "run_times": {"this_property": ["Our DFT code, HSE06 single point with band energies (14 atoms, 48 k-points, bands at 5 k-points): 65 s on 16 vCPUs (AMD EPYC)."]}}